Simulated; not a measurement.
{"formula": "Ba2LaAlS5", "space_group": "Cmc2_1", "property": "band gap", "method": {"name": "HSE06, without phonons or spin–orbit coupling, but for the values that name the coupling", "program": "dft", "known_error": "In our tests on 150 semiconductors to which it gave 1 to 4 eV, HSE06 missed the measured gap by 0.3 eV on average, and was up to about 1 eV too narrow in ionic ones."}, "notes": ["Coordinates of k are in the reciprocal axes of the conventional cell."], "values": {"band_gap_eV": 2.97, "gap_type": "indirect", "valence_top_at": "Γ", "conduction_bottom_at": "zone-boundary point k = (0, 1, 0)", "least_direct_gap_eV": 3.15, "least_direct_gap_at": "Γ", "band_gap_with_spin_orbit_eV": 2.96}, "structure": {"cell": {"a": 4.134, "b": 18.128, "c": 13.079}, "sites": [["Ba", "4a", 0, 0.1143, 0], ["Ba", "4a", 0, 0.1282, 0.3484], ["La", "4a", 0, 0.1989, 0.6514], ["Al", "4a", 0, 0.4487, 0.2668], ["S", "4a", 0, 0.0317, 0.6791], ["S", "4a", 0, 0.2954, 0.0054], ["S", "4a", 0, 0.3263, 0.3079], ["S", "4a", 0, 0.35, 0.6723], ["S", "4a", 0, 0.4938, 0.9145]], "relaxed_in": "r²SCAN+rVV10", "starting_structure": "a calculated one from the Alexandria database"}, "ground_state": {"method": "r²SCAN+rVV10", "program": "dft", "energy_above_hull_meV_per_atom": 45, "band_gap_eV": 2.42, "magnetic_order": "none"}, "notes_on_the_results": {"notes": ["The gap with spin–orbit coupling is HSE06's, less the 0.01 eV that the coupling takes from the gap in r²SCAN on this structure."]}, "run_times": {"this_property": ["HSE06 single point with band energies (18 atoms, 20 k-points, bands at 3 k-points): 40 s on 16 vCPUs (AMD EPYC).", "r²SCAN single point, 2 runs (18 atoms): 21 s (20 k-points) and 44 s (80 k-points) on 4 vCPUs (AMD EPYC).", "r²SCAN single point with band energies (18 atoms, 20 k-points, bands at 48 k-points): 21 s on 16 vCPUs (AMD EPYC).", "r²SCAN single point with band energies (18 atoms, 20 k-points, bands at 8 k-points): 27 s on 4 vCPUs (AMD EPYC).", "r²SCAN+SOC single point with band energies (18 atoms, 20 k-points, with a search for the band edges over many further k-points): 2.5 min on 16 vCPUs (AMD EPYC).", "Together these used 62 vCPU-minutes.", "Of these, the runs added for a study of the band edges with spin–orbit coupling (methods run: r²SCAN, r²SCAN+SOC) used 51 vCPU-minutes.", "A calculation may also rest on runs that weren't added for it."]}}